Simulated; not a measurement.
{"formula": "Co4SnS8", "space_group": "F-43m", "property": "electronic permittivity and Born charges", "method": {"name": "HSE06 perturbation theory, with the ions held, on the structure from r²SCAN", "program": "dft", "known_error": "In our tests of HSE06 on 19 crystals without moments, the electronic permittivity was typically 2% from the measured one, and at worst 35% too low."}, "notes": ["The indices and the reflectance, at normal incidence, hold well below the gap and above the vibrations, and the polarisability is by Clausius and Mossotti's relation.", "Tensors have x along a and y in the plane of a and b, and a Born tensor is that of the atom at its site's listed position, with a row for each direction of the field. An element's sites are numbered in the structure's order.", "The structure's stability wasn't tested in HSE06.", "The values leave out spin–orbit coupling."], "caution": "Some of these results are doubtful; see the notes after them.", "structure": {"cell": {"a": 9.742}, "sites": [["Co", "16e", 0.3808, 0.3808, 0.3808], ["Sn", "4a", 0, 0, 0], ["S", "16e", 0.1429, 0.1429, 0.1429], ["S", "16e", 0.6075, 0.6075, 0.6075]], "relaxed_in": "r²SCAN", "starting_structure": "a calculated one from the Alexandria database"}, "values": {"electronic_permittivity": 9.71, "refractive_index": 3.12, "principal_refractive_indices": [3.117, 3.117, 3.117], "birefringence": 0.0, "reflectance_below_the_gap": 0.264, "electronic_polarisability_Å3_per_formula_unit": 41.0, "electronic_permittivity_tensor": [[9.71, 0, 0], [0, 9.71, 0], [0, 0, 9.71]], "born_charges_e": [{"site": "Co", "mean": 0.93, "tensor": [[0.93, 0.78, 0.78], [0.78, 0.93, 0.78], [0.78, 0.78, 0.93]]}, {"site": "Sn", "mean": 2.92}, {"site": "S1", "mean": -1.23}, {"site": "S2", "mean": -0.43, "tensor": [[-0.43, 0.35, 0.35], [0.35, -0.43, 0.35], [0.35, 0.35, -0.43]]}]}, "ground_state": {"method": "r²SCAN", "program": "dft", "energy_above_hull_meV_per_atom": 48, "magnetic_order": "none"}, "notes_on_the_results": {"notes": ["Where the gap without exact exchange is narrow or closed, as it is here, HSE06's electronic permittivity can be far off.", "The remaining notes are on the crystal's structure and ground state.", "At its size, the gap in r²SCAN is typically 20 to 40% too narrow, by our tests, and can be under half the real one."]}, "run_times": {"this_property": ["HSE06 single point (13 atoms, 4×4×4 k-mesh): 23 s on 16 vCPUs (AMD EPYC).", "HSE06 DFPT permittivity and Born charges with their ground state (13 atoms, 4×4×4 k-mesh, 8×8×8 k-mesh for the field's response in a reduced basis, 2×2×2 k-mesh for the exact exchange in that response): 8.3 min on 32 vCPUs (AMD EPYC).", "Together these used 4.5 vCPU-hours."]}}